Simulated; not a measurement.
{"formula": "Ca2Au3Sn", "space_group": "Fmmm", "property": "Bader charges", "method": {"name": "r²SCAN, with Bader's analysis of the density", "program": "our DFT code", "known_error": "In our tests on over 100 crystals, our DFT code's and VASP's mean charges of an element differed by 0.01 e in the median, and by about 0.3 e at most, in perchlorates, where our DFT code's match a calculation with all the electrons."}, "notes": ["Sites are numbered by element in the order of the structure's list, and are given only where an element's atoms differ by 0.05 e or more.", "A Bader charge is not an oxidation state: in a salt it's usually smaller, and in an alloy it also counts how the atoms share the space.", "Our own script averages the atoms' charges, and gives any maximum of the density on a bond between two like atoms of a non-metal or metalloid to those atoms.", "Electrons between the atoms, as in an electride, count as an atom's unless the density has a maximum there.", "The values leave out spin–orbit coupling."], "structure": {"cell": {"a": 7.226, "b": 9.443, "c": 16.425}, "sites": [["Ca", "8f", 0.25, 0.25, 0.25], ["Ca", "8g", 0.2379, 0, 0], ["Au", "8i", 0, 0, 0.1681], ["Au", "16m", 0, 0.248, 0.4165], ["Sn", "8i", 0, 0, 0.3346]], "relaxed_in": "r²SCAN", "starting_structure": "a calculated one from the Alexandria database"}, "values": {"mean_charges_e": {"Ca": 1.44, "Au": -0.91, "Sn": -0.17}, "charges_of_unlike_sites_e": {"Au1": -0.97, "Au2": -0.87}, "mean_basin_volumes_Å3": {"Ca": 13.9, "Au": 28.4, "Sn": 27.3}}, "ground_state": {"method": "r²SCAN", "program": "our DFT code", "energy_above_hull_meV_per_atom": 58, "magnetic_order": "none"}, "run_times": {"this_property": ["Our DFT code, r²SCAN single point with Bader charges (12 atoms, 320 k-points): 13 s on 16 vCPUs (Intel Xeon)."]}}